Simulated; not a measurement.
{"formula": "In2S3", "space_group": "Cmc2_1", "property": "lattice thermal conductivity", "of": {"temperature_K": 300}, "method": {"name": "the phonons' Boltzmann equation with three-phonon, four-phonon and isotope scattering, and wave-like tunnelling between branches, on forces from r²SCAN+rVV10", "program": "The DFT code, phono3py 4.13 and FourPhonon 1.3, with our own scripts for the force constants", "known_error": "In our test of r²SCAN+rVV10 near 300 K on 14 crystals of layers or chains, and none of molecules, it was typically a factor of 1.4 from the measured value, and mostly too high."}, "notes": ["The conductivity is a mean over directions, for the perfect lattice as it is at 0 K, whether or not that survives to this temperature.", "The force constants were fitted to the forces in 142 randomly displaced supercells, with Born charges found by perturbation theory with r²SCAN.", "Across weak bonds the value is the least sure: in three layered crystals, other random supercells moved it by 11 to 24%, and the ratio of the best direction to the worst by up to 37%.", "The strongest bonds set the cubic forces' share, which says little of a loosely held atom.", "The carriers' medians are weighted by the heat that each mode carries, and that of the free path needn't be the product of the other two. These medians follow whichever modes still carry the heat, so more scattering can raise them.", "The carriers' speed along a direction is only its part that way, and the figures that name no direction are of the mean.", "Branches are counted from the lowest at each wavevector.", "The phonons' mesh has 810 wavevectors, and a listed mode's share of the heat is that of all its equivalent wavevectors together. The modes nearest Γ also stand for the longer waves that the mesh misses, so their shares, and those of the lowest frequencies, depend on the mesh.", "Tunnelling between branches is in the conductivity, and is left out of the shares of the heat and of the medians.", "An element's sites are numbered in the order in which the structure lists them.", "Wavevectors q are in the reciprocal axes of the conventional cell. After ≡ comes the shortest equivalent one.", "The remaining notes are on the crystal's structure and ground state.", "The gap in r²SCAN+rVV10 is typically 20 to 30% too narrow, by our tests."], "caution": "Some of these results are doubtful; see the notes after them.", "values": {"conductivity_W_per_m_K": 3.2, "conductivity_by_axis_W_per_m_K": {"a": 4.2, "b": 1.1, "c": 4.3}, "isotopically_pure_conductivity_W_per_m_K": 3.2, "conductivity_in_100_nm_grains_W_per_m_K": 2.0, "conductivity_by_axis_within_one_100_nm_grain_W_per_m_K": {"a": 2.9, "b": 0.53, "c": 2.6}, "frequency_below_which_heat_is_carried_in_100_nm_grains_cm-1": {"50%": 51, "90%": 100}, "percent_of_heat_by_the_lowest_three_branches_in_100_nm_grains": 53, "lattice_thermal_diffusivity_mm2_per_s": 2.0, "isochoric_heat_capacity_MJ_per_m3_K": 1.59, "heat_carriers": {"median_free_path_nm": 58, "median_speed_km_per_s": 1.9, "median_lifetime_ps": 21, "percent_of_heat_capacity_that_carries_half_the_heat": 0.86}, "heat_carriers_along_the_best_direction": {"median_speed_km_per_s": 1.8, "median_lifetime_ps": 22, "percent_of_heat_capacity_that_carries_half_the_heat": 0.37}, "heat_carriers_along_the_worst_direction": {"median_speed_km_per_s": 1.4, "median_lifetime_ps": 59, "percent_of_heat_capacity_that_carries_half_the_heat": 0.09}, "frequency_below_which_heat_is_carried_cm-1": {"50%": 34, "90%": 89}, "percent_of_heat_by_frequency_cm-1": {"0 to 20": 19, "20 to 40": 37, "40 to 60": 14, "60 to 80": 16, "80 to 100": 7, "100 to 120": 2, "over 120": 4}, "percent_of_heat_by_branch": {"1": 24, "2": 22, "3": 19, "4": 4, "5": 6, "6": 11, "7 to 30": 14}, "modes_that_carry_the_most_heat": [{"branch": 3, "at": "q = (0, 1/3, 1/9)", "equivalent_wavevectors": 4, "frequency_cm-1": 30, "speed_km_per_s": 4.5, "lifetime_ps": 35, "percent_of_heat": 3.2}, {"branch": 2, "at": "q = (1/15, 1/3, 1/9)", "equivalent_wavevectors": 8, "frequency_cm-1": 24, "speed_km_per_s": 2.5, "lifetime_ps": 47, "percent_of_heat": 2.4}, {"branch": 3, "at": "q = (0, 0, 1/9)", "equivalent_wavevectors": 2, "frequency_cm-1": 30, "speed_km_per_s": 4.7, "lifetime_ps": 40, "percent_of_heat": 2.3}, {"branch": 2, "at": "q = (1/15, 0, 0)", "equivalent_wavevectors": 2, "frequency_cm-1": 13, "speed_km_per_s": 2.4, "lifetime_ps": 130, "percent_of_heat": 1.9}, {"branch": 3, "at": "q = (1/15, 1/3, 0)", "equivalent_wavevectors": 4, "frequency_cm-1": 29, "speed_km_per_s": 3.7, "lifetime_ps": 31, "percent_of_heat": 1.9}, {"branch": 1, "at": "q = (1/15, 1/3, 0)", "equivalent_wavevectors": 4, "frequency_cm-1": 14, "speed_km_per_s": 2.2, "lifetime_ps": 85, "percent_of_heat": 1.9}, {"branch": 3, "at": "q = (1/15, 0, 0)", "equivalent_wavevectors": 2, "frequency_cm-1": 25, "speed_km_per_s": 4.3, "lifetime_ps": 37, "percent_of_heat": 1.8}, {"branch": 1, "at": "q = (0, 1/3, 1/9)", "equivalent_wavevectors": 4, "frequency_cm-1": 17, "speed_km_per_s": 2.3, "lifetime_ps": 73, "percent_of_heat": 1.7}], "heat_capacity_weighted_anharmonic_linewidth_percent_of_frequency": 2.5, "cubic_forces_at_classical_thermal_displacements_percent_of_harmonic": 18, "four_phonon_percent_of_heat_carrying_phonons_scattering": 9, "tunnelling_percent_of_conductivity": 3}, "structure": {"cell": {"a": 3.947, "b": 18.92, "c": 6.377}, "sites": [["In", "4a", 0, 0.1125, 0], ["In", "4a", 0, 0.3326, 0.0503], ["S", "4a", 0, 0.1019, 0.3769], ["S", "4a", 0, 0.2262, 0.7887], ["S", "4a", 0, 0.4382, 0.3229]], "relaxed_in": "r²SCAN+rVV10", "starting_structure": "a calculated one from the Alexandria database"}, "ground_state": {"method": "r²SCAN+rVV10", "program": "dft", "energy_above_hull_meV_per_atom": 20, "magnetic_order": "none"}, "notes_on_the_results": {"notes": ["The conductivity would be 11% higher without four-phonon scattering, and 3% lower in the relaxation-time approximation.", "Our own correction for the longest sound waves, which phono3py's mesh samples poorly, gives 12% of the conductivity.", "The grains' walls are taken to scatter every phonon. The conductivity in grains includes 0.11 W/(m K) of tunnelling, which was calculated again with the walls' scattering added to the modes' widths. The values by axis within one grain include tunnelling.", "Tunnelling isn't calculated again for the mean values without four-phonon scattering and with one isotope of each element, but is held at 0.11 W/(m K).", "By the fitted force constants, the lowest optical mode at Γ is 41 cm⁻¹, moving the atoms mostly along a, with 80% of its kinetic energy on In (42% on In2 and 39% on In1) and 20% on S; and the lowest mode of the waves that double the cell, at the zone-boundary point q = (1, 0, 0) ≡ (0, 1, 0), is 12 cm⁻¹, moving the atoms mostly along c, with 71% of its kinetic energy on In (36% on In2 and 35% on In1) and 29% on S. Under 40 cm⁻¹ the fit can be off by tens of cm⁻¹, and can hide a weak instability. A mode can be low because its atoms are heavy, so these shares needn't show which atom is held most loosely.", "In its harmonic spectrum, by frozen waves, a mode at Γ or on the zone's boundary is too soft, beside the calculation's noise, to be sure of its frequency or that it's real.", "The remaining notes are on the crystal's structure and ground state.", "The crystal lies 20 meV per atom above another structure of this formula, a measured one (COD 4000813) in space group I4_1/amd."]}, "run_times": {"this_property": ["Drawing of randomly displaced supercells: 1 s on 4 vCPUs (Intel Xeon).", "r²SCAN+rVV10 single point, 146 runs: from 5 s (30 atoms, 12 k-points) to 32 s (50 atoms, 24 k-points) on 16 vCPUs, summing to 29 min.", "r²SCAN DFPT permittivity and Born charges with their ground state (10 atoms, 60 k-points, further k-points of its own for the field's response): 35 s on 16 vCPUs (AMD EPYC).", "phono3py and FourPhonon, phonon Boltzmann transport with three-phonon scattering and randomly sampled four-phonon processes, after a fit of force constants to given forces (10 atoms, 810 three-phonon q-points): 3.1 min on 16 vCPUs (Intel Xeon).", "Together these used 8.8 vCPU-hours."]}}